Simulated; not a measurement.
{"formula": "ZrI3", "space_group": "P6_3/mcm", "property": "relaxed structure and ground state", "method": {"name": "rev-vdW-DF2", "program": "VASP 6.6.1", "in_general": "The crystal is relaxed with density functional theory in VASP, a plane-wave PAW code, using rev-vdW-DF2, a nonlocal van der Waals functional, with spin. DFT starts from a learned potential's guess (PET-MAD or PET-OMat) where that lies near the starting structure, and from the starting structure too where the guess goes far. A few collinear magnetic orders are tried wherever a moment survives, and the relaxation keeps the starting symmetry unless such an order lowers it. All this is at 0 K, for perfectly ordered crystals, without zero-point energy, spin–orbit coupling or a Hubbard U. VASP gives the energies, forces and stresses, and our own optimiser moves the atoms and the cell, with the stress corrected for the finite cutoff.", "caveats": ["An early structure has it in P6₃/mcm. This is the later one, in Pmmn, with Zr in pairs."]}, "structure": {"cell": {"a": 7.277, "c": 6.495}, "sites": [["Zr", "2b", 0, 0, 0], ["I", "6g", 0.3322, 0, 0.25]], "relaxed_in": "rev-vdW-DF2", "starting_structure": "a calculated one from the Materials Project", "before_relaxation": {"space_group": "Pmmn", "origin_choice": 2, "cell": {"a": 6.68, "b": 13.194, "c": 7.6}, "sites": [["Zr", "4f", 0.0178, 0.25, 0.2469], ["I", "2a", 0.25, 0.25, 0.9266], ["I", "2b", 0.25, 0.75, 0.4424], ["I", "4e", 0.25, 0.0904, 0.4076], ["I", "4e", 0.25, 0.595, 0.9081]]}}, "values": {"volume_Å3_per_atom": 37.24, "density_g_per_cm3": 5.26, "formation_energy_eV_per_atom": -0.963, "band_gap_eV": 0.0, "magnetic_order": "none"}, "notes_on_the_results": {"notes": ["Relaxed ZrI₃: space group P6_3/mcm, 8 atoms in the primitive cell, 37.24 Å³ per atom, 5.26 g/cm³", "The crystal began in space group Pmmn with 16 atoms in the primitive cell, and ended within 0.03 Å of this higher symmetry.", "Neighbours: Zr has 6 I at 2.91 Å and 2 Zr at 3.25 Å [ZrI₆ octahedron]. I has 2 Zr at 2.91 Å (68° apart).", "The strongest bonds, judged by their lengths, form chains, and the shortest contact between those is I–I at 4.06 Å.", "Formation energy: −0.963 eV per atom, from hcp Zr (space group P6_3/mmc) and solid I₂ (space group Cmce).", "Magnetism: no moments. No lower state came from starting with parallel or opposed spins.", "Band gap (rev-vdW-DF2): none, so it is a metal. The density of states at the Fermi level, averaged over about 0.1 eV, is 0.45 per eV per atom."]}, "run_times": {"this_calculation": ["The learned potential PET-MAD, first guess at the structure, which DFT may not use (16 atoms): 13 s on 4 vCPUs (AMD EPYC).", "VASP, rev-vdW-DF2 single point, 14 runs (light settings): from 45 s (16 atoms, 24 k-points) to 5.2 min (32 atoms, 12 k-points, spin-polarised) on 32 vCPUs, summing to 30 min.", "VASP, rev-vdW-DF2 single point, 4 runs (8 atoms, light settings): from 33 s (4×4×4 k-mesh) to 55 s (4×4×4 k-mesh, spin-polarised) on 16 vCPUs, summing to 3.0 min.", "The learned potential PET-OMat, finite-difference Hessian to precondition DFT's relaxation, 6 runs: from 9 s (8 atoms) to 12 s (16 atoms) on 4 vCPUs (Intel Xeon), summing to 62 s.", "VASP, rev-vdW-DF2 relaxation, 3 runs (16 atoms): from 5.3 min (36 k-points, 4 steps) to 10 min (18 k-points, 10 steps) on 32 vCPUs (AMD EPYC), summing to 24 min.", "VASP, rev-vdW-DF2 relaxation, 3 runs (8 atoms): from 1.9 min (4×4×4 k-mesh, 3 steps) to 4.9 min (6×6×6 k-mesh, 4 steps) on 16 vCPUs, summing to 9.7 min.", "VASP, rev-vdW-DF2 single point with band energies (8 atoms, 6×6×6 k-mesh, bands at 58 k-points): 1.8 min on 16 vCPUs (Intel Xeon).", "Together these used 32 vCPU-hours."]}}